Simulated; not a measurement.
{"formula": "MgAl2TiO6", "space_group": "R3", "property": "band gap under pressure", "method": {"name": "r²SCAN, from cells of slightly less and more volume with the shape and atoms relaxed, at 0 K", "program": "dft", "known_error": "In our tests of r²SCAN on nine mostly stiff crystals without moments, the gap's dE/d ln V was on average 1.0 eV from the measured one and its dE/dP 7 meV per GPa, though a soft crystal's error per GPa can be many times that."}, "notes": ["The remaining notes are on the crystal's structure and ground state.", "In a wide-gap oxide of Ti, V, Nb, Ta, Mo or W, the gap in r²SCAN is typically 0 to 15% below the measured edge of absorption, by our tests."], "structure": {"cell": {"a": 4.918, "c": 13.263}, "sites": [["Mg", "3a", 0, 0, 0], ["Al", "3a", 0, 0, 0.2132], ["Al", "3a", 0, 0, 0.7088], ["Ti", "3a", 0, 0, 0.5036], ["O", "9b", 0.03, 0.3474, 0.7814], ["O", "9b", 0.0552, 0.7004, 0.2782]], "relaxed_in": "r²SCAN", "starting_structure": "a calculated one from the Alexandria database"}, "values": {"gap_slope_with_pressure_meV_per_GPa": 8.8, "gap_slope_with_log_volume_eV": -1.91, "least_direct_gap_slope_with_log_volume_eV": -1.89, "hydrostatic_bulk_modulus_GPa": 217}, "ground_state": {"method": "r²SCAN", "program": "dft", "energy_above_hull_meV_per_atom": 46, "band_gap_eV": 3.9, "magnetic_order": "none"}, "notes_on_the_results": {"notes": ["With 2% less and more volume (steps of 0.02 in ln V), and the shape and atoms relaxed, the pressure changes by +4.51 and −4.16 GPa, which is a bulk modulus of 217 GPa. Each 1% of volume changes a by 0.30% and c by 0.40%.", "The r²SCAN gap changes by +39 meV when squeezed and by −38 meV when stretched, so dE/d ln V is −1.91 eV and dE/dP is 8.8 meV per GPa.", "The least direct gap changes by +38 meV when squeezed and by −37 meV when stretched, so its dE/d ln V is −1.89 eV and its dE/dP is 8.7 meV per GPa."]}, "run_times": {"this_property": ["r²SCAN relaxation in a fixed cell, 5 runs (10 atoms, 432 k-points): from 8 s (1 step) to 15 s (5 steps) on 16 vCPUs (AMD EPYC), summing to 54 s.", "r²SCAN single point with band energies, 3 runs (10 atoms, 100 k-points, bands at 43 k-points): 8 s each on 4 vCPUs (AMD EPYC), summing to 24 s.", "Together these used 16 vCPU-minutes."]}}